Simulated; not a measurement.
{"formula": "AlF3", "space_group": "Pm-3m", "property": "electronic permittivity and Born charges", "method": {"name": "HSE06 perturbation theory, with the ions held, on the structure from r²SCAN", "program": "dft", "known_error": "In our tests of HSE06 on 19 crystals without moments, the electronic permittivity was typically 2% from the measured one, and at worst 35% too low."}, "notes": ["The indices and the reflectance, at normal incidence, hold well below the gap and above the vibrations, and the polarisability is by Clausius and Mossotti's relation.", "Tensors have x along a and y in the plane of a and b, and a Born tensor is that of the atom at its site's listed position, with a row for each direction of the field.", "The structure's stability wasn't tested in HSE06.", "The remaining notes are on the crystal's structure and ground state.", "A real form can lie above another if it is made at high pressure or temperature. DFT can also misrank two forms, as r²SCAN puts rutile above anatase, and hcp Co above bcc.", "The gap of a halide in r²SCAN is typically 25 to 35% too narrow, by our tests."], "structure": {"cell": {"a": 3.596}, "sites": [["Al", "1a", 0, 0, 0], ["F", "3d", 0.5, 0, 0]], "relaxed_in": "r²SCAN", "starting_structure": "a calculated one from the Materials Project"}, "values": {"electronic_permittivity": 1.83, "refractive_index": 1.35, "principal_refractive_indices": [1.354, 1.354, 1.354], "birefringence": 0.0, "reflectance_below_the_gap": 0.023, "electronic_polarisability_Å3_per_formula_unit": 2.41, "electronic_permittivity_tensor": [[1.83, 0, 0], [0, 1.83, 0], [0, 0, 1.83]], "born_charges_e": [{"site": "Al", "mean": 3.0}, {"site": "F", "mean": -1.0, "tensor": [[-1.62, 0, 0], [0, -0.69, 0], [0, 0, -0.69]]}]}, "measured": ["Measured on AlF3 (R-3c): refractive index 1.385.", "Measured on AlF3 (R-3c): refractive index 1.38 (at 589 nm).", "Measured on AlF3 (R-3c): refractive index 1.38 (average index)."], "ground_state": {"method": "r²SCAN", "program": "dft", "energy_above_hull_meV_per_atom": 10, "magnetic_order": "none"}, "notes_on_the_results": {"notes": ["The remaining notes are on the crystal's structure and ground state.", "The crystal lies 10 meV per atom above another structure of this formula, a measured one (COD 1000467) in space group R-3c."]}, "run_times": {"this_property": ["HSE06 single point (4 atoms, 54 k-points): 4 s on 16 vCPUs (AMD EPYC).", "HSE06 DFPT permittivity and Born charges with their ground state (4 atoms, 54 k-points, 96-point k-mesh for the field's response in a reduced basis, 360-point k-mesh for the sum of the electric susceptibility, 4×4×4 k-mesh for the exact exchange in that response): 54 s on 16 vCPUs (AMD EPYC).", "Together these used 15 vCPU-minutes."]}}